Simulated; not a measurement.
{"material": "amorphous BGaO₃ on monolayer MoS₂", "family": "amorphous insulators on monolayer channels", "design": {"channel": "MoS2", "host": "Ga", "guest": "B", "share": 0.5, "nitrogen": 0}, "what": "one cell of amorphous BGaO₃", "formula": "Ga25B25O75", "method": "Quenched from the melt with the learned potential PET-MAD, which also gave the vibrations, and relaxed with its cell in r²SCAN (our DFT code). The gap with vibrations is from one snapshot, so its difference from the gap at rest is noisy. A gap is at Γ. It passes over one filled level for every 20 anions, and up to as many empty ones that are spread over fewer than ten atoms. The optical permittivity is from r²SCAN in VASP.", "check_against_measurements": {"summary": "This method failed its check, against 20 barriers for holes by photoemission on MoS₂ and WS₂ of one or more layers. A change of insulator was 1.31 eV off (root mean square), where 0.5 was allowed and predicting no change gives 1.28. The values were 1.0 eV off, and the worst, one each of TiO₂ and ZnO, 2.5 eV. Three changes of channel on silica were 0.95 eV off, against 0.57. Six conduction edges by internal photoemission were from 0.4 eV too low to 1.4 eV too high. These figures are from before hydrogen was tethered to the anions in the melt. The channel's gap, which the barrier for electrons subtracts, is unchecked, as are the density, the permittivity and the bonds.", "properties": {}}, "caveats": ["By our own rule, a cell is partly crystallised if its cations' strongest Bragg peak is over half a perfect crystal's. Glassy ones have 0.15 to 0.4 of it, and some lie between.", "The hybrid's gaps of these glasses can miss those of real films by about 2 eV either way. Silica's is 9.9 eV against a measured 8.9 (Afanas'ev and Stesmans, 2000)."], "quench_ps": 15.0, "partly_crystallised": false, "density_g_cm3": 3.383, "optical_permittivity_zz": 2.679, "gap_ev": {"r2scan": 3.293, "hse06": 4.486, "dielectric_dependent_pbe0": 6.515, "dielectric_dependent_pbe0_with_vibrations": 6.378}, "cations": {"B": {"anions_around": 3.0, "median_bond_angstrom": 1.371}, "Ga": {"anions_around": 4.4, "median_bond_angstrom": 1.88}}, "largest_force_left_ev_angstrom": 0.034, "structure_from_learned_potential": {"lattice_angstrom": [[11.717, 0.0, 0.0], [0.0, 11.717, 0.0], [0.0, 0.0, 11.717]], "sites_fractional": [["B", 0.5415, 0.7728, 0.7884], ["O", 0.622, 0.6914, 0.299], ["O", 0.5424, 0.3481, 0.4847], ["O", 0.6671, 0.2579, 0.6151], ["B", 0.44, 0.465, 0.2121], ["O", 0.2152, 0.6333, 0.2401], ["O", 0.8592, 0.5301, 0.8466], ["B", 0.3811, 0.4199, 0.7605], ["O", 0.063, 0.3061, 0.1231], ["Ga", 0.9272, 0.987, 0.7305], ["Ga", 0.5448, 0.5412, 0.8842], ["O", 0.8468, 0.7825, 0.0085], ["O", 0.7337, 0.301, 0.2466], ["B", 0.8229, 0.5364, 0.4208], ["O", 0.4272, 0.538, 0.1247], ["Ga", 0.1972, 0.701, 0.5976], ["O", 0.905, 0.1214, 0.5429], ["O", 0.6555, 0.7321, 0.0382], ["O", 0.2787, 0.5872, 0.5141], ["O", 0.7229, 0.9113, 0.1048], ["O", 0.7631, 0.954, 0.5407], ["B", 0.3461, 0.1082, 0.3915], ["O", 0.3192, 0.4712, 0.6753], ["Ga", 0.1911, 0.786, 0.2467], ["O", 0.0678, 0.0755, 0.7439], ["B", 0.9194, 0.8111, 0.9232], ["O", 0.7645, 0.4368, 0.3965], ["O", 0.0772, 0.2137, 0.584], ["Ga", 0.5866, 0.9804, 0.1187], ["O", 0.6376, 0.2134, 0.9829], ["B", 0.4363, 0.8671, 0.2876], ["Ga", 0.9431, 0.4088, 0.0983], ["O", 0.0106, 0.9976, 0.2647], ["B", 0.2943, 0.137, 0.0532], ["B", 0.1164, 0.1701, 0.6828], ["O", 0.8148, 0.3518, 0.032], ["Ga", 0.5156, 0.9818, 0.7913], ["B", 0.8254, 0.1739, 0.8122], ["O", 0.1185, 0.5229, 0.8176], ["O", 0.7743, 0.2759, 0.8042], ["B", 0.612, 0.2604, 0.5082], ["Ga", 0.1412, 0.0557, 0.8865], ["Ga", 0.7734, 0.4154, 0.8944], ["O", 0.4643, 0.9111, 0.187], ["O", 0.4282, 0.0313, 0.4349], ["B", 0.9836, 0.1999, 0.514], ["O", 0.6229, 0.8527, 0.7459], ["B", 0.7232, 0.6394, 0.2739], ["O", 0.1425, 0.855, 0.116], ["Ga", 0.421, 0.3487, 0.3951], ["O", 0.5054, 0.8325, 0.375], ["O", 0.2912, 0.3916, 0.4856], ["O", 0.9483, 0.8972, 0.6076], ["O", 0.6278, 0.4254, 0.8216], ["Ga", 0.9965, 0.5657, 0.9036], ["O", 0.908, 0.1513, 0.8916], ["Ga", 0.028, 0.3811, 0.3483], ["O", 0.5367, 0.9924, 0.6064], ["B", 0.4683, 0.0637, 0.5418], ["O", 0.5601, 0.1415, 0.8108], ["O", 0.8072, 0.6311, 0.3551], ["O", 0.1078, 0.8516, 0.3707], ["B", 0.8787, 0.9176, 0.5192], ["O", 0.3616, 0.0196, 0.7583], ["B", 0.6731, 0.6213, 0.0712], ["O", 0.9042, 0.4171, 0.2557], ["Ga", 0.6107, 0.2862, 0.7571], ["B", 0.795, 0.38, 0.2971], ["O", 0.9708, 0.2628, 0.4196], ["O", 0.0789, 0.5162, 0.4236], ["O", 0.4322, 0.3163, 0.7574], ["O", 0.2381, 0.0882, 0.144], ["O", 0.0532, 0.6628, 0.5659], ["O", 0.7387, 0.5971, 0.1672], ["O", 0.6361, 0.7459, 0.4978], ["O", 0.2285, 0.4211, 0.0802], ["O", 0.3864, 0.4885, 0.3186], ["O", 0.2523, 0.6675, 0.9827], ["O", 0.0321, 0.053, 0.0085], ["O", 0.5574, 0.6621, 0.7906], ["O", 0.644, 0.165, 0.4491], ["Ga", 0.2415, 0.9247, 0.4439], ["Ga", 0.2976, 0.8699, 0.7531], ["O", 0.0087, 0.5393, 0.0557], ["Ga", 0.1038, 0.0173, 0.1463], ["Ga", 0.6374, 0.8703, 0.5859], ["Ga", 0.4809, 0.2104, 0.1936], ["O", 0.5582, 0.0171, 0.9587], ["O", 0.9006, 0.5413, 0.5076], ["O", 0.3838, 0.2038, 0.332], ["Ga", 0.7517, 0.1206, 0.5588], ["Ga", 0.1499, 0.7887, 0.9724], ["O", 0.3979, 0.186, 0.0685], ["O", 0.6324, 0.5331, 0.0104], ["O", 0.4246, 0.1614, 0.5841], ["O", 0.0148, 0.7369, 0.9114], ["O", 0.8582, 0.1233, 0.0904], ["O", 0.9095, 0.9052, 0.8596], ["O", 0.2557, 0.138, 0.9426], ["O", 0.4438, 0.8323, 0.8214], ["O", 0.2088, 0.2166, 0.7313], ["B", 0.5906, 0.7551, 0.3917], ["B", 0.0116, 0.5778, 0.5021], ["O", 0.389, 0.4939, 0.8552], ["O", 0.6084, 0.1219, 0.1838], ["Ga", 0.2325, 0.5201, 0.3603], ["O", 0.1661, 0.3936, 0.2721], ["B", 0.154, 0.3711, 0.1515], ["O", 0.2506, 0.8539, 0.5828], ["B", 0.0075, 0.9199, 0.3473], ["B", 0.9249, 0.1114, 0.0011], ["Ga", 0.2746, 0.5661, 0.1031], ["B", 0.7414, 0.8132, 0.0509], ["O", 0.2366, 0.0758, 0.4065], ["O", 0.4989, 0.3642, 0.222], ["O", 0.318, 0.8537, 0.3168], ["O", 0.1907, 0.9027, 0.8706], ["O", 0.8018, 0.0885, 0.7332], ["B", 0.5858, 0.1287, 0.9293], ["O", 0.2586, 0.7118, 0.7417], ["Ga", 0.2518, 0.5873, 0.8401], ["O", 0.9101, 0.9039, 0.4083], ["Ga", 0.7364, 0.222, 0.1113], ["B", 0.299, 0.4787, 0.5608], ["Ga", 0.3555, 0.1761, 0.7237]]}, "structure_after_r2scan": {"lattice_angstrom": [[11.864, -0.059, 0.187], [-0.059, 11.45, 0.128], [0.187, 0.128, 11.616]], "sites_fractional": [["B", 0.5232, 0.7712, 0.8141], ["O", 0.6249, 0.6817, 0.3149], ["O", 0.5536, 0.3571, 0.4674], ["O", 0.6622, 0.275, 0.6192], ["B", 0.4467, 0.4564, 0.1756], ["O", 0.2204, 0.629, 0.2317], ["O", 0.8516, 0.536, 0.8518], ["B", 0.3824, 0.4258, 0.7538], ["O", 0.0641, 0.2957, 0.1249], ["Ga", 0.9253, 0.0074, 0.7278], ["Ga", 0.5214, 0.5324, 0.936], ["O", 0.8414, 0.7755, 0.9979], ["O", 0.7351, 0.2978, 0.2538], ["B", 0.8299, 0.5274, 0.4343], ["O", 0.4268, 0.5359, 0.0849], ["Ga", 0.1983, 0.704, 0.592], ["O", 0.9034, 0.1349, 0.5742], ["O", 0.6588, 0.7291, 0.0653], ["O", 0.2828, 0.5968, 0.4989], ["O", 0.7293, 0.919, 0.0923], ["O", 0.7661, 0.9519, 0.5555], ["B", 0.3582, 0.1085, 0.3817], ["O", 0.3303, 0.4834, 0.664], ["Ga", 0.189, 0.7851, 0.242], ["O", 0.0685, 0.0925, 0.741], ["B", 0.9179, 0.8146, 0.9161], ["O", 0.7742, 0.4262, 0.4067], ["O", 0.0831, 0.2223, 0.5709], ["Ga", 0.5895, 0.9711, 0.1231], ["O", 0.6389, 0.2074, 0.9918], ["B", 0.4329, 0.8484, 0.2946], ["Ga", 0.9469, 0.4017, 0.0965], ["O", 0.0099, 0.0041, 0.2668], ["B", 0.2947, 0.1381, 0.0419], ["B", 0.1221, 0.183, 0.6727], ["O", 0.8173, 0.3492, 0.0363], ["Ga", 0.506, 0.9845, 0.8022], ["B", 0.8132, 0.184, 0.8198], ["O", 0.111, 0.5242, 0.8047], ["O", 0.7644, 0.2883, 0.8115], ["B", 0.6188, 0.27, 0.5078], ["Ga", 0.1399, 0.0647, 0.8805], ["Ga", 0.7554, 0.4296, 0.9133], ["O", 0.474, 0.8893, 0.194], ["O", 0.4394, 0.0302, 0.4221], ["B", 0.9821, 0.2029, 0.5187], ["O", 0.6047, 0.8503, 0.7576], ["B", 0.7286, 0.635, 0.2934], ["O", 0.1357, 0.8558, 0.1131], ["Ga", 0.4307, 0.3483, 0.3873], ["O", 0.4852, 0.8025, 0.3879], ["O", 0.3046, 0.4001, 0.4748], ["O", 0.9537, 0.9076, 0.611], ["O", 0.6071, 0.4274, 0.8511], ["Ga", 0.9908, 0.5658, 0.896], ["O", 0.9009, 0.1586, 0.891], ["Ga", 0.0284, 0.3738, 0.3478], ["O", 0.5405, 0.9968, 0.6003], ["B", 0.4764, 0.0646, 0.5289], ["O", 0.5578, 0.1452, 0.8181], ["O", 0.808, 0.6291, 0.3767], ["O", 0.1047, 0.8518, 0.3681], ["B", 0.8795, 0.9171, 0.5272], ["O", 0.3621, 0.0256, 0.7499], ["B", 0.6865, 0.6161, 0.0915], ["O", 0.9084, 0.4136, 0.2564], ["Ga", 0.6059, 0.2981, 0.7648], ["B", 0.8006, 0.374, 0.3027], ["O", 0.9636, 0.25, 0.4149], ["O", 0.0856, 0.507, 0.4232], ["O", 0.4358, 0.3219, 0.7434], ["O", 0.2365, 0.0888, 0.1356], ["O", 0.058, 0.6581, 0.5636], ["O", 0.7514, 0.5933, 0.1867], ["O", 0.6286, 0.7433, 0.5113], ["O", 0.2344, 0.4081, 0.078], ["O", 0.3908, 0.4727, 0.2834], ["O", 0.2421, 0.6668, 0.9741], ["O", 0.0302, 0.0598, 0.0032], ["O", 0.5417, 0.6632, 0.8445], ["O", 0.656, 0.169, 0.4587], ["Ga", 0.236, 0.927, 0.4369], ["Ga", 0.2937, 0.8741, 0.7487], ["O", 0.0186, 0.5325, 0.0475], ["Ga", 0.0989, 0.0247, 0.1417], ["Ga", 0.6354, 0.8695, 0.5977], ["Ga", 0.4855, 0.2078, 0.1741], ["O", 0.5531, 0.0116, 0.9648], ["O", 0.9106, 0.5268, 0.5154], ["O", 0.3942, 0.2082, 0.3182], ["Ga", 0.7485, 0.126, 0.5782], ["Ga", 0.1427, 0.7911, 0.9679], ["O", 0.4011, 0.1795, 0.0536], ["O", 0.6511, 0.5275, 0.0274], ["O", 0.429, 0.1663, 0.5646], ["O", 0.0123, 0.7395, 0.9041], ["O", 0.8609, 0.1224, 0.0953], ["O", 0.9121, 0.9154, 0.8576], ["O", 0.254, 0.1478, 0.9329], ["O", 0.4256, 0.8354, 0.836], ["O", 0.2164, 0.2295, 0.7126], ["B", 0.5826, 0.7429, 0.4065], ["B", 0.0193, 0.5686, 0.5041], ["O", 0.3739, 0.4882, 0.8538], ["O", 0.6064, 0.1134, 0.1915], ["Ga", 0.2384, 0.511, 0.3513], ["O", 0.1676, 0.3821, 0.271], ["B", 0.1564, 0.3584, 0.1512], ["O", 0.244, 0.8624, 0.5798], ["B", 0.0052, 0.921, 0.3488], ["B", 0.9223, 0.1151, 0.9996], ["Ga", 0.2653, 0.5607, 0.0907], ["B", 0.7435, 0.8125, 0.051], ["O", 0.2484, 0.08, 0.3984], ["O", 0.5152, 0.3649, 0.1706], ["O", 0.3126, 0.8484, 0.3146], ["O", 0.1857, 0.9091, 0.8646], ["O", 0.786, 0.093, 0.746], ["B", 0.5841, 0.1263, 0.9355], ["O", 0.2611, 0.7123, 0.7335], ["Ga", 0.2443, 0.5837, 0.8324], ["O", 0.9086, 0.9028, 0.4137], ["Ga", 0.7379, 0.2172, 0.1188], ["B", 0.3095, 0.4899, 0.5501], ["Ga", 0.3593, 0.1827, 0.7056]]}, "run_times": ["r²SCAN and HSE06 on the channel in our DFT code, 2 runs (3 to 12 atoms): 8 to 30 s each on 16 vCPUs (AMD EPYC, Intel Xeon).", "melt, quench and vibrations of the glass with PET-MAD, 6 runs (125 atoms): 2,624 to 2,868 s each on 4 vCPUs (AMD EPYC).", "r²SCAN relaxation of the glass in our DFT code, 6 runs (125 atoms): 252 to 735 s each on 16 vCPUs (AMD EPYC).", "levels of the glass in our DFT code, once with HSE06 and twice with dielectric-dependent PBE0, 6 runs (125 atoms): 274 to 539 s each on 16 vCPUs (AMD EPYC, Intel Xeon).", "melt and quench of the film with PET-MAD, 16 runs (152 atoms): 1,190 to 2,886 s each on 4 vCPUs (AMD EPYC, Intel Xeon).", "relaxation of the sheet on the film with PET-MAD and D3, 16 runs (188 atoms): 301 to 707 s each on 4 vCPUs (AMD EPYC, Intel Xeon).", "r²SCAN+rVV10 relaxation of the stack in our DFT code, 16 runs (188 atoms): 65 to 284 s each on 16 vCPUs (AMD EPYC, Intel Xeon)."]}